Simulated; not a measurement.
{"formula": "Ag(AsF6)F", "space_group": "Pnma", "property": "surface energy and band edges", "of": {"face": "(0 1 1)", "termination": "F, with F at 1.22 Å beneath it as cut"}, "method": {"name": "r²SCAN on a slab, with HSE06 for the band edges that are marked so", "program": "dft", "known_error": "Magnets with a gap are untested, and on ten faces of other crystals ionisation energies were on average 0.8 eV too low in r²SCAN and 0.4 eV off in HSE06, and up to 1.7 and 1.1 too low."}, "notes": ["The slab was started in the crystal's magnetic order, and no other was tried at the face.", "The moments are sizes, for each element's outermost atoms, however deep those lie. Each is within a sphere whose radius is about 0.4 of its atom's shortest bond, so a change in that bond at the face changes the value by that alone.", "The cut isn't flat, but goes round some atoms.", "The cut breaks 4.3 Ag–F (2.39 Å) bonds per nm², for the two new faces together.", "The slab's atoms weren't shaken in DFT, so any distortion that orders the orbitals at the face may have been missed. In our tests with a U on six faces whose ions have a choice of orbitals, shaking lowered two surface energies, by 12 and 23%.", "The slab is bare and stoichiometric. A learned potential (PET-OMat) chose its cut and starting positions, from which r²SCAN relaxed it, with its middle held. A reconstruction may have been missed.", "The remaining notes are on the crystal's structure and ground state.", "r²SCAN can choose the wrong magnetic order, or give one to a crystal that really has none."], "caution": "Some of these results are doubtful; see the notes after them.", "values": {"surface_energy_J_per_m2": 0.092, "ionisation_energy_eV": 9.75, "electron_affinity_eV": 8.68, "ionisation_energy_hse06_eV": 11.01, "electron_affinity_hse06_eV": 8.08, "gap_at_face_eV": 1.06, "tensile_surface_stress_averaged_over_directions_N_per_m": 0.2, "outer_atoms_move_out_from_slab_middle_A": {"F": -0.01}, "moment_within_spheres_of_topmost_atoms_μB": {"Ag": 0.46}, "their_moment_within_spheres_in_the_crystal_μB": {"Ag": 0.47}}, "structure": {"cell": {"a": 7.645, "b": 7.052, "c": 9.775}, "sites": [["Ag", "4c", 0.1367, 0.25, 0.2425], ["As", "4c", 0.3053, 0.25, 0.5601], ["F", "4c", 0.0134, 0.25, 0.0164], ["F", "4c", 0.1035, 0.25, 0.6334], ["F", "4c", 0.3899, 0.25, 0.1839], ["F", "8d", 0.1215, 0.5747, 0.1718], ["F", "8d", 0.2397, 0.0771, 0.4412]], "relaxed_in": "r²SCAN", "starting_structure": "a measured one from the Crystallography Open Database", "slab": {"atoms": 108, "thickness_A": 17.2, "surface_cell": {"a": 7.64, "b": 12.05, "gamma": 90.0}}}, "ground_state": {"method": "r²SCAN", "program": "dft", "energy_above_hull_meV_per_atom": 0, "magnetic_order": "antiferromagnetic"}, "notes_on_the_results": {"notes": ["The face is weakly bound and r²SCAN lacks long-range dispersion forces, so its surface energy may be too low.", "The remaining notes are on the crystal's structure and ground state.", "Without a U, the gap in r²SCAN of a compound with moments on an open d shell can be several times too narrow."]}, "run_times": {"this_property": ["The learned potential PET-OMat, first guess at the structure, which DFT may not use (36 atoms): 11 s on 4 vCPUs (AMD EPYC).", "The learned potential PET-OMat, screening and relaxations of candidate slabs, 4 runs: from 2.5 min (at most 96 atoms, 1 face) to 15 min (at most 200 atoms, 8 faces) on 16 vCPUs, summing to 27 min.", "r²SCAN relaxation in a fixed cell, 8 runs (spin-polarised, cell with vacuum): from 1.7 min (72 atoms, 6 k-points, 6 steps) to 6.9 min (108 atoms, 12 k-points, 7 steps) on 16 vCPUs (AMD EPYC), summing to 28 min.", "r²SCAN single point, 15 runs (spin-polarised): from 22 s (36 atoms, 36 k-points) to 3.5 min (108 atoms, 16 k-points, cell with vacuum) on 16 vCPUs (AMD EPYC), summing to 21 min.", "r²SCAN single point with band energies, 5 runs (spin-polarised): from 16 s (36 atoms, 3×3×3 k-mesh, bands at 1 k-point) to 7.0 min (108 atoms, 16 k-points, bands at 16 k-points, cell with vacuum) on 16 vCPUs (AMD EPYC), summing to 23 min.", "HSE06 single point with band energies (36 atoms, 3×3×3 k-mesh, bands at 4 k-points, spin-polarised): 65 s on 32 vCPUs (AMD EPYC).", "HSE06 single point, 4 runs (72 atoms, spin-polarised, cell with vacuum): from 2.2 min (2 k-points) to 14 min (9 k-points) on 16 vCPUs (AMD EPYC), summing to 29 min.", "Together these used 35 vCPU-hours.", "These runs were for 4 cuts of its faces together."]}}